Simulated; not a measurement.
{"material": "amorphous SiO₂/largely crystalline HfO₂ with an oxide layer of 75% Zr and 25% Dy", "family": "dipole layers between amorphous silica and largely crystalline hafnia", "design": {"dopant": "Dy", "codopant": "Zr", "share": 75}, "added_cations_1e14_per_cm2": {"Dy": 1.81, "Zr": 5.44}, "method": "Learned potentials made this structure. NEP89 quenched the two films, and PET-MAD relaxed them, and then, with every mass set to 25 u, melted the middle of the stack at 5000 K, held it at 3200 K for 4.5 ps, cooled it to 1400 K in 9 ps and then to 100 K, and relaxed it. r²SCAN in our DFT code at 500 eV (PAW, Γ point, dipole correction) then relaxed it for up to 12 steps, towards 0.12 eV/Å. Atoms tagged 0 stayed where the potentials put them, and those tagged 2 moved as one body. The undoped stacks' and crystalline oxides' values were calculated beforehand in our DFT code, with the same PAW files. A threshold shift is the vacuum step of a blank, which is the same stack with a layer of HfO₂, less this stack's. The learned potential is poor for open 4f shells, so it melted Y in place of Dy, and only the DFT relaxation tells the two apart. There Dy is trivalent, with its 4f electrons held in the core, so their levels are left out of the gap.", "check_against_measurements": "This method missed its check: for six elements, differences between mean shifts were 0.32 V off, where 0.25 was allowed and predicting no change gives 0.44. That supports a large change's direction, and not its size. The other quantities are unchecked. Measured with Dy alone, in other stacks: about −0.25 V from a 1 nm cap, of which an unknown share reached the interface (Van Elshocht et al., Journal of Vacuum Science and Technology B 27, 209, 2009). No measured shift was compared for Zr.", "limits": "There is no silicon channel, gate metal or fixed charge, and the layer was put at the interface by hand. The potentials have no explicit long-range electrostatics. PET-MAD's energies favour large dipoles more than r²SCAN's do, so it probably exaggerates differences between layers. The slab's free faces can set its gap. The melt's height is fixed by an assumed volume for each oxide, which the added thickness mostly repeats.", "note": "This is one small glass. Its step scatters from glass to glass by 0.6 to 1.2 V, depending on the layer, so only the mean of many is a prediction. A state's shares are as our DFT code divides it among the atoms, and another division would give other shares.", "caution": "Some of these results are doubtful; see the notes after them.", "zero_of_the_shifts": "The blank only adds HfO₂ to HfO₂, which should shift nothing, yet its vacuum step lies 0.26 ± 0.05 V from that of the stack with no layer, for an unknown cause. So the zero of these shifts is unsure by about that much, and those from the blank were mostly more negative than the measured ones. This layer's mean shift is negative from the blank and positive from the stack with no layer, so the calculation doesn't show which way it moves a threshold.", "threshold_shift_of_all_cells_V": {"mean": -0.199, "standard_error": 0.063, "cells": 128, "mean_from_the_stack_with_no_layer": 0.065}, "r2SCAN": {"vacuum_step_hafnia_less_silica_eV": -0.853, "slab_gap_eV": 4.358, "highest_filled_state_shares": {"Si": 0.0, "O": 0.95, "Hf": 0.04, "Zr": 0.0, "Dy": 0.0}, "lowest_empty_state_shares": {"Si": 0.01, "O": 0.35, "Hf": 0.21, "Zr": 0.41, "Dy": 0.02}, "threshold_shift_V": -1.289, "largest_force_left_eV_per_angstrom": 0.086, "dopants": {"Dy": {"effective_coordination_number": 5.06, "oxygen_bond_angstrom": 2.282, "share_of_its_oxygens_on_Si": 0.36, "share_of_its_oxygens_on_Hf": 0.73}, "Zr": {"effective_coordination_number": 4.79, "oxygen_bond_angstrom": 2.065, "share_of_its_oxygens_on_Si": 0.35, "share_of_its_oxygens_on_Hf": 0.65}}, "Si_O_Si_bridges": 40, "oxygens_on_one_Si": 17, "O_O_bonds": 0}, "structure_from_the_learned_potentials": {"cell_angstrom": [10.5, 10.5, 29.0], "elements": "Si Si O O O Si O Si Si O O Si O O Si O O O O O O Si O O Si Si Si Si O O O Si O O O O Si O Si O O O O O Si O O O Si O O Si O Si O O Si O O O Si O Si O O O O O Si O Si O Hf O Hf O O O O O O O O O Hf Hf Hf Hf O O O O O O O Hf Hf Hf O O O O O Hf Hf O O O O Hf O Hf O O O Hf O Hf Hf O Hf O O Hf O O O O Hf Hf Hf O Hf O O O O O Hf O Hf O O O Zr O O O O O Zr O O Zr Dy O O O Zr O O O Dy O O Zr Zr", "tags": "11010011101110000100101101000010011000100000001101111100010111110011101111111111112121212122211211222122222122221212212212121221212111212111122211111111111111111111111", "positions_angstrom": [[9.348, 6.685, 11.973], [5.768, 7.559, 9.356], [6.332, 1.3, 5.036], [5.506, 3.094, 13.16], [5.314, 8.679, 8.244], [4.929, 1.329, 5.89], [5.663, 1.748, 10.629], [8.301, 4.09, 10.407], [0.775, 0.519, 12.415], [9.841, 3.925, 6.764], [6.942, 3.882, 11.246], [8.232, 0.189, 12.732], [0.943, 3.612, 11.225], [1.359, 10.039, 5.283], [8.41, 9.022, 7.23], [3.289, 8.158, 5.463], [5.456, 6.79, 6.26], [8.941, 5.456, 10.948], [3.045, 9.826, 7.476], [9.927, 9.384, 6.802], [4.532, 6.661, 9.857], [8.284, 3.799, 7.225], [3.206, 2.601, 10.235], [8.093, 10.303, 11.176], [10.483, 0.13, 5.928], [6.232, 8.824, 18.98], [7.74, 1.018, 5.811], [6.879, 6.454, 6.954], [4.402, 2.863, 5.97], [0.426, 1.409, 6.798], [9.777, 0.52, 13.163], [3.821, 6.833, 6.242], [3.861, 0.31, 5.2], [8.505, 6.922, 13.357], [1.532, 1.574, 13.367], [8.003, 7.577, 6.626], [0.567, 2.962, 7.19], [3.082, 6.84, 7.721], [0.181, 2.489, 10.304], [7.867, 2.301, 6.797], [8.279, 9.181, 8.822], [9.19, 0.723, 5.057], [6.716, 6.516, 8.573], [3.444, 5.372, 5.616], [4.472, 10.071, 8.249], [1.948, 3.514, 6.615], [7.739, 9.607, 13.784], [4.025, 0.024, 9.735], [2.856, 9.693, 5.846], [0.714, 3.951, 19.145], [9.151, 2.73, 10.699], [3.513, 5.812, 8.918], [0.426, 6.496, 12.326], [1.287, 3.644, 16.345], [8.104, 3.951, 8.817], [0.556, 2.949, 8.808], [3.469, 4.04, 6.566], [1.352, 6.092, 14.613], [7.447, 10.14, 6.592], [7.004, 4.234, 15.993], [6.296, 2.538, 11.856], [3.816, 1.032, 12.264], [2.545, 3.898, 10.97], [2.512, 5.213, 10.031], [3.98, 4.497, 8.071], [5.157, 0.792, 7.424], [2.998, 4.065, 12.504], [6.573, 8.241, 10.567], [4.097, 1.298, 10.718], [7.414, 4.981, 6.529], [8.061, 8.906, 10.388], [9.203, 7.986, 11.011], [8.544, 3.122, 17.169], [5.411, 10.37, 19.077], [7.457, 1.196, 19.74], [4.425, 5.293, 17.92], [7.043, 1.849, 17.868], [10.211, 3.891, 16.101], [9.009, 4.055, 13.472], [4.24, 2.348, 18.239], [4.979, 7.961, 18.149], [9.242, 2.091, 20.128], [2.393, 9.56, 23.955], [5.82, 9.778, 15.989], [2.39, 2.876, 22.43], [3.445, 2.392, 13.728], [5.89, 8.125, 22.435], [9.214, 8.314, 18.157], [4.141, 6.721, 21.949], [0.329, 9.537, 17.829], [9.392, 9.556, 23.96], [7.64, 9.243, 22.142], [2.39, 1.5, 23.902], [9.273, 7.662, 20.208], [5.878, 2.26, 20.371], [4.143, 0.21, 23.527], [2.218, 9.18, 18.42], [2.925, 3.972, 18.535], [2.391, 6.75, 23.905], [0.641, 9.243, 22.139], [0.644, 6.722, 21.948], [9.86, 1.614, 17.674], [0.641, 3.993, 22.137], [5.891, 2.877, 22.43], [7.642, 0.209, 23.528], [2.388, 4.308, 23.956], [7.639, 6.723, 21.949], [2.6, 2.746, 20.256], [4.14, 1.472, 21.946], [7.641, 5.46, 23.528], [0.643, 1.471, 21.944], [9.391, 2.876, 22.429], [9.367, 4.973, 20.602], [5.892, 4.304, 23.959], [5.845, 8.117, 20.397], [4.14, 5.46, 23.53], [7.642, 1.472, 21.945], [7.849, 6.04, 20.033], [0.642, 5.459, 23.527], [9.391, 6.747, 23.902], [0.616, 1.964, 19.281], [4.141, 3.994, 22.141], [0.317, 6.888, 18.387], [9.391, 8.126, 22.434], [7.942, 4.772, 18.278], [4.144, 9.246, 22.138], [9.391, 1.496, 23.898], [2.645, 5.455, 19.927], [2.392, 8.126, 22.432], [4.048, 1.269, 19.895], [0.642, 0.21, 23.526], [8.51, 9.39, 16.458], [4.27, 6.666, 19.756], [7.71, 9.693, 19.102], [5.89, 9.554, 23.964], [2.158, 0.434, 19.451], [9.392, 4.306, 23.957], [2.671, 8.12, 20.09], [0.843, 6.814, 16.357], [8.362, 1.943, 15.426], [0.55, 5.788, 20.033], [5.892, 1.494, 23.897], [7.642, 3.994, 22.14], [5.888, 6.745, 23.904], [1.613, 7.926, 13.555], [3.451, 8.173, 14.291], [2.539, 7.735, 16.975], [1.764, 2.503, 17.41], [7.402, 1.631, 12.723], [1.327, 9.527, 12.386], [4.364, 8.423, 16.038], [5.922, 5.535, 19.918], [7.309, 7.381, 18.375], [6.312, 5.691, 17.348], [9.97, 0.231, 15.883], [0.574, 8.633, 15.073], [2.042, 3.416, 14.938], [4.483, 1.861, 15.323], [5.182, 0.945, 16.882], [3.522, 10.117, 17.117], [1.888, 5.011, 17.02], [9.248, 7.032, 16.379], [0.632, 4.402, 13.433], [6.18, 7.049, 15.755], [0.622, 1.04, 10.854], [7.905, 7.976, 15.036], [7.493, 3.284, 14.266]]}, "structure_after_r2SCAN": {"cell_angstrom": [10.5, 10.5, 29.0], "elements": "Si Si O O O Si O Si Si O O Si O O Si O O O O O O Si O O Si Si Si Si O O O Si O O O O Si O Si O O O O O Si O O O Si O O Si O Si O O Si O O O Si O Si O O O O O Si O Si O Hf O Hf O O O O O O O O O Hf Hf Hf Hf O O O O O O O Hf Hf Hf O O O O O Hf Hf O O O O Hf O Hf O O O Hf O Hf Hf O Hf O O Hf O O O O Hf Hf Hf O Hf O O O O O Hf O Hf O O O Zr O O O O O Zr O O Zr Dy O O O Zr O O O Dy O O Zr Zr", "tags": "11010011101110000100101101000010011000100000001101111100010111110011101111111111112121212122211211222122222122221212212212121221212111212111122211111111111111111111111", "positions_angstrom": [[9.388, 6.673, 11.976], [5.776, 7.563, 9.36], [6.332, 1.3, 5.036], [5.554, 3.079, 13.161], [5.314, 8.679, 8.244], [4.929, 1.329, 5.89], [5.702, 1.72, 10.643], [8.328, 4.082, 10.407], [0.839, 0.519, 12.417], [9.841, 3.925, 6.764], [6.967, 3.864, 11.232], [8.29, 0.18, 12.731], [0.984, 3.604, 11.236], [1.359, 10.039, 5.283], [8.41, 9.022, 7.23], [3.289, 8.158, 5.463], [5.456, 6.79, 6.26], [8.964, 5.442, 10.958], [3.045, 9.826, 7.476], [9.927, 9.384, 6.802], [4.535, 6.666, 9.857], [8.284, 3.799, 7.225], [3.25, 2.6, 10.223], [8.133, 10.284, 11.177], [10.483, 0.13, 5.928], [6.333, 8.777, 18.99], [7.74, 1.018, 5.811], [6.879, 6.454, 6.954], [4.402, 2.863, 5.97], [0.426, 1.409, 6.798], [9.835, 0.51, 13.143], [3.821, 6.833, 6.242], [3.861, 0.31, 5.2], [8.544, 6.932, 13.351], [1.586, 1.574, 13.383], [8.003, 7.577, 6.626], [0.567, 2.962, 7.19], [3.082, 6.84, 7.721], [0.217, 2.49, 10.314], [7.867, 2.301, 6.797], [8.279, 9.181, 8.822], [9.19, 0.723, 5.057], [6.716, 6.516, 8.573], [3.444, 5.372, 5.616], [4.472, 10.071, 8.249], [1.948, 3.514, 6.615], [7.804, 9.608, 13.796], [4.038, 0.022, 9.737], [2.856, 9.693, 5.846], [0.818, 3.898, 19.147], [9.185, 2.727, 10.7], [3.516, 5.815, 8.919], [0.456, 6.472, 12.343], [1.391, 3.612, 16.344], [8.104, 3.951, 8.817], [0.556, 2.949, 8.808], [3.469, 4.04, 6.566], [1.457, 6.08, 14.608], [7.447, 10.14, 6.592], [7.089, 4.198, 16.005], [6.34, 2.522, 11.858], [3.841, 1.024, 12.261], [2.586, 3.887, 10.973], [2.526, 5.202, 10.032], [3.98, 4.497, 8.071], [5.157, 0.792, 7.424], [3.057, 4.048, 12.498], [6.593, 8.23, 10.571], [4.13, 1.294, 10.721], [7.414, 4.981, 6.529], [8.084, 8.888, 10.391], [9.234, 7.959, 10.989], [8.648, 3.075, 17.17], [5.518, 10.329, 19.09], [7.561, 1.132, 19.747], [4.516, 5.267, 17.898], [7.166, 1.794, 17.876], [10.32, 3.856, 16.07], [9.054, 4.031, 13.477], [4.359, 2.315, 18.243], [5.081, 7.933, 18.158], [9.353, 2.011, 20.113], [2.505, 9.469, 23.965], [5.916, 9.746, 15.979], [2.502, 2.785, 22.439], [3.52, 2.382, 13.737], [6.002, 8.034, 22.445], [9.313, 8.261, 18.155], [4.253, 6.631, 21.959], [0.422, 9.498, 17.83], [9.504, 9.465, 23.97], [7.752, 9.153, 22.152], [2.502, 1.409, 23.912], [9.385, 7.587, 20.213], [5.99, 2.206, 20.376], [4.255, 0.12, 23.537], [2.312, 9.152, 18.42], [3.043, 3.937, 18.53], [2.503, 6.659, 23.914], [0.753, 9.152, 22.149], [0.756, 6.632, 21.958], [9.982, 1.584, 17.65], [0.753, 3.902, 22.146], [6.003, 2.786, 22.439], [7.754, 0.118, 23.538], [2.5, 4.218, 23.966], [7.751, 6.633, 21.959], [2.717, 2.701, 20.259], [4.252, 1.382, 21.955], [7.753, 5.369, 23.538], [0.755, 1.381, 21.954], [9.503, 2.785, 22.439], [9.471, 4.91, 20.604], [6.004, 4.214, 23.968], [5.953, 8.064, 20.406], [4.252, 5.369, 23.54], [7.754, 1.381, 21.955], [7.948, 5.974, 20.035], [0.754, 5.368, 23.537], [9.503, 6.656, 23.912], [0.734, 1.922, 19.271], [4.253, 3.903, 22.151], [0.399, 6.828, 18.379], [9.503, 8.035, 22.443], [8.047, 4.726, 18.276], [4.256, 9.155, 22.148], [9.503, 1.405, 23.908], [2.749, 5.409, 19.925], [2.504, 8.035, 22.442], [4.162, 1.24, 19.9], [0.754, 0.12, 23.535], [8.594, 9.36, 16.471], [4.364, 6.627, 19.756], [7.813, 9.628, 19.109], [6.002, 9.463, 23.973], [2.267, 0.399, 19.438], [9.504, 4.216, 23.966], [2.774, 8.081, 20.084], [0.945, 6.785, 16.357], [8.456, 1.909, 15.427], [0.644, 5.736, 20.032], [6.004, 1.403, 23.906], [7.754, 3.903, 22.149], [6.0, 6.654, 23.914], [1.693, 7.921, 13.553], [3.525, 8.185, 14.296], [2.633, 7.705, 16.98], [1.883, 2.473, 17.402], [7.454, 1.617, 12.724], [1.389, 9.524, 12.383], [4.457, 8.387, 16.038], [6.012, 5.486, 19.9], [7.414, 7.328, 18.378], [6.41, 5.647, 17.352], [10.054, 0.2, 15.88], [0.67, 8.621, 15.08], [2.159, 3.419, 14.94], [4.599, 1.839, 15.317], [5.286, 0.91, 16.876], [3.627, 10.084, 17.11], [1.975, 4.978, 17.029], [9.342, 7.015, 16.358], [0.688, 4.389, 13.462], [6.264, 7.025, 15.771], [0.679, 1.046, 10.857], [7.969, 7.969, 15.043], [7.553, 3.25, 14.284]]}, "notes_on_the_results": {"known_limit": "Where our DFT code holds a lanthanide's 4f shell in the core, it uses pslibrary's PAW files with an added f projector. That projector was set by agreement with VASP, so a repeat in VASP isn't wholly independent. "}, "run_times": ["melt and quench of 2 cells with the learned potential PET-MAD, 64 runs (167 atoms): 2,020 to 5,222 s each on 4 vCPUs (AMD EPYC, Intel Xeon).", "r²SCAN relaxation in our DFT code, 128 runs (167 atoms): 122 to 805 s each on 16 vCPUs (AMD EPYC, Intel Xeon).", "HSE06 single point in our DFT code, 4 runs (167 atoms): 458 to 646 s each on 16 vCPUs (AMD EPYC)."]}